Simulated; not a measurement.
{"formula": "Ca2GaAlO5", "space_group": "Ima2", "property": "barrier to an ion's migration", "of": {"ion": "Ca", "charge": 2, "mechanism": "vacancy", "path": "the easiest that leads in all three directions"}, "method": {"name": "r²SCAN in a supercell, on paths from nudged elastic bands in the learned potential PET-MAD", "program": "The DFT code, with UPET 0.3.1 and ASE 3.30 for the paths", "known_error": "For doubly charged ions in crystals without moments we have compared only four barriers with measurements, which plain r²SCAN missed by 0.1 to 0.3 eV, three of them too low."}, "notes": ["The barrier is the least energy, above the lowest form of one isolated vacancy, at which the hops that were found join into one network in three directions. The energy to make the vacancy, its binding to other defects, and zero-point motion are left out.", "The supercell has 72 atoms and repeats every 7.5 Å, with the crystal's lattice held. The vacancy is made by removing Ca²⁺, against a uniform background charge, so no polaron goes with it.", "The potential's own figures and the size corrections come from structures that the learned potential PET-MAD relaxed and DFT didn't. The potential was trained on r²SCAN, and has no notion of charge.", "Each energy has its own size correction, for the strain between the defect and its periodic copies, which the potential finds in a cell of 288 atoms. By a sum over point charges, the charge's interaction with its copies makes the barrier too low by about 0.5 eV divided by the static permittivity, which wasn't calculated.", "The search follows a limited number of forms and hops, and can miss a lower path.", "Fixed settings of the search for hops, unless a run says otherwise: BFGS relaxes the defect's forms to 0.015 eV/Å or for 150 steps, whichever comes first. Each hop is first relaxed halfway along, in up to 5 of the roomiest ways past the atoms in between. Only hops that may bear on a barrier, and a few more, get a band, by one of those ways. Another way gets one only if its middle lies below that band's top, so a lower way can be missed. A band starts with 5 to 9 images between its ends, and has springs of 1 eV/Å² and the improved tangent. FIRE moves it to 0.3 eV/Å or for 25 steps, and then, with its top image climbing and looser limits for the others, to 0.04 eV/Å or for 80 steps. A band that passes a resting place is split there. A top image that hasn't settled is then moved on its own, by BFGS. A hop is given up if its ends relax to other places, if over 0.12 eV/Å is left on its top image, or if an atom jumps over 2.2 Å between images. In a larger cell BFGS relaxes each form and saddle to 0.01 eV/Å or for 110 steps, with a saddle kept from moving along its unstable mode, or along its band if none is found. It counts as lost there if its fastest atom's distance to one of its 4 nearest neighbours changes by over 0.3 Å. Any band still running 120 minutes into the search is stopped, and so is any relaxation at 180 minutes.", "Fixed settings of the denser bands in PET-MAD: up to 12 hops that still have no saddle, and may decide the easiest path or the barrier that was asked for, get such bands from two starts, and keep the lower. Those have 7 to 35 images between their ends, whatever number the run has set, and springs of 5 eV/Å². FIRE moves them whole for up to 250 steps, and only then do their top images climb, by BFGS. They are given up 220 minutes into the search, and in this potential the search's other two limits on time are 180 minutes longer than usual.", "Fixed settings of DFT's correction of a hop: it takes up to 10 quasi-Newton steps, which start from the potential's force constants and move no atom over 0.2 Å. They end once the next is predicted to change the energy by under 0.02 eV, or 0.06 after the last that is allowed, and that change is added. A saddle whose first forces reach 0.15 eV/Å (rms) is also tested by a step off it, if any step is left.", "The remaining notes are on the crystal's structure and ground state.", "The gap in r²SCAN is typically 20 to 30% too narrow, by our tests."], "values": {"barrier_in_all_three_directions_eV": 2.56, "hops_calculated_in_DFT": [{"between": "two Ca sites", "length_Å": 4.25, "direction": "along a", "saddle_above_the_lowest_form_eV": 2.26}, {"between": "two Ca sites", "length_Å": 3.12, "direction": "in the ab plane", "saddle_above_the_lowest_form_eV": 2.56}], "neighbours_of_the_moving_ion": {"at_the_limiting_saddle": "4 O at 2.09 Å and 4 Al at 2.71 to 2.78 Å", "nearest_other_atom_there": "O at 3.17 Å", "nearest_O_there_had_they_not_moved": "1.86 to 1.90 Å", "nearest_O_when_it_is_on_its_lattice_site": "7 at 2.30 to 2.53 Å"}, "size_correction_in_the_barrier_eV": -0.32, "by_the_learned_potential_alone": {"barrier_in_all_three_directions_eV": 2.79, "energies_along_the_limiting_hop_without_size_correction_eV": [0.0, 0.64, 2.2, 3.11, 2.25, 0.66, 0.0], "limiting_hop_bows_by_Å": 0.0}}, "structure": {"cell": {"a": 14.725, "b": 5.388, "c": 5.236}, "sites": [["Ca", "8c", 0.1056, 0.0222, 0], ["Ga", "4b", 0.25, 0.5685, 0.0443], ["Al", "4a", 0, 0, 0.4926], ["O", "4b", 0.25, 0.6117, 0.4026], ["O", "8c", 0.0095, 0.7475, 0.2435], ["O", "8c", 0.1375, 0.0549, 0.4733]], "relaxed_in": "r²SCAN", "starting_structure": "a calculated one from the Open Quantum Materials Database"}, "ground_state": {"method": "r²SCAN", "program": "dft", "energy_above_hull_meV_per_atom": 0, "magnetic_order": "none"}, "notes_on_the_results": {"notes": ["The path also needs 1 other kind of hop, with a lower saddle, which this calculation left to the potential.", "On the potential's vacancy and saddle, r²SCAN found forces of 0.28 eV/Å (rms). Relaxing them in r²SCAN moved atoms by up to 0.07 Å. That took 2 steps for the vacancy and 1 step for the saddle.", "Of 6 candidate hops, the potential has a finished band for each. With no correction for the cell's size, it has the limiting hop's top at 3.11 eV. The lowest hops that this calculation left to the potential are one of 3.59 Å along ⟨011⟩, with its top at 1.96 eV; one of 3.93 Å along ⟨011⟩, at 2.78 eV.", "The easiest path, which crosses the crystal along c, takes 1.98 eV, by a calculation that rests partly on structures which only the potential relaxed.", "In the supercell the potential has 1.96 eV for the saddle that limits its own easiest path, and on the same structures, with no atom moved, a second potential, PET-OMat, has 1.90 eV."]}, "run_times": {"this_property": ["The learned potential PET-MAD, relaxations and nudged elastic bands for a vacancy's hops, then single points of the smaller cell in PET-OMat (71 atoms, at least 6 paths, minima and saddles relaxed again with 287 atoms): 18 min on 16 vCPUs (Intel Xeon).", "The learned potential PET-MAD, finite-difference Hessian to precondition DFT's steps, 3 runs (71 atoms): 56 to 62 s each on 4 vCPUs (Intel Xeon), summing to 2.9 min.", "r²SCAN single point, 9 runs (71 atoms, 1 k-point, charged cell): 12 to 23 s each on 4 vCPUs (Intel Xeon), summing to 2.5 min.", "Together these used 5.3 vCPU-hours."]}}